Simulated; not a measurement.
{"formula": "SbOF3", "space_group": "P4_2/mnm", "property": "band gap", "method": {"name": "HSE06, without phonons or spin–orbit coupling, but for the values that name the coupling", "program": "dft", "known_error": "In our tests on crystals other than halides to which it gave 4 to 6 eV, HSE06 missed 14 measured band gaps by 0.4 eV on average, nearly always too narrow, and 28 edges of absorption by as much, either way."}, "notes": ["The change that spin–orbit coupling makes to the gap is from HSE06 made self-consistent with it."], "caution": "The crystal's structure or ground state is in some doubt; see the notes after the results.", "structure": {"cell": {"a": 8.369, "c": 3.716}, "sites": [["Sb", "4f", 0.1426, 0.1426, 0], ["O", "4g", 0.3789, 0.6211, 0], ["F", "4g", 0.1032, 0.8968, 0], ["F", "8i", 0.124, 0.3638, 0]], "relaxed_in": "r²SCAN+rVV10", "starting_structure": "a calculated one from the Materials Project"}, "values": {"band_gap_eV": 4.15, "gap_type": "indirect", "valence_top_at": "Z", "conduction_bottom_at": "Γ", "least_direct_gap_eV": 4.39, "least_direct_gap_at": "Γ", "band_gap_with_spin_orbit_eV": 4.16, "least_direct_gap_with_spin_orbit_eV": 4.39}, "ground_state": {"method": "r²SCAN+rVV10", "program": "dft", "energy_above_hull_meV_per_atom": 52, "band_gap_eV": 2.92, "band_gap_with_spin_orbit_eV": 2.93, "magnetic_order": "none"}, "notes_on_the_results": {"notes": ["The remaining notes are on the crystal's structure and ground state.", "The crystal's relaxation began in space group P-42_1m with 20 atoms in the primitive cell, and ended within 0.03 Å of the higher symmetry of space group P4_2/mnm.", "Another structure of this formula, one built by analogy with a form of IOF₃, in space group P2_12_12_1, whose strongest bonds, judged by their lengths, form a three-dimensional network, lies 46 meV per atom below the crystal."]}, "run_times": {"this_property": ["HSE06 single point (20 atoms, 32 k-points): 15 s on 16 vCPUs (AMD EPYC).", "HSE06 single point with band energies (20 atoms, 12 k-points, bands at 1 k-point): 15 s on 16 vCPUs (Intel Xeon).", "HSE06+SOC single point with band energies (20 atoms, 12 k-points, bands at 1 k-point): 97 s on 16 vCPUs (Intel Xeon).", "Together these used 34 vCPU-minutes."]}}